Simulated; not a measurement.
{"formula": "SrGeOSe2", "space_group": "P2_12_12_1", "property": "barrier to an ion's migration", "of": {"ion": "Sr", "charge": 2, "mechanism": "vacancy", "path": "the easiest that leads in all three directions"}, "method": {"name": "r²SCAN in a supercell, on paths from nudged elastic bands in the learned potential PET-MAD", "program": "The DFT code, with UPET 0.3.1 and ASE 3.30 for the paths", "known_error": "For doubly charged ions in crystals without moments we have compared only four barriers with measurements, which plain r²SCAN missed by 0.1 to 0.3 eV, three of them too low."}, "notes": ["The barrier is the least energy, above the lowest form of one isolated vacancy, at which the hops that were found join into one network in three directions. The energy to make the vacancy, its binding to other defects, and zero-point motion are left out.", "The supercell has 80 atoms and repeats every 12.6 Å, with the crystal's lattice held. The vacancy is made by removing Sr²⁺, against a uniform background charge, so no polaron goes with it.", "The potential's own figures and the size corrections come from structures that the learned potential PET-MAD relaxed and DFT didn't. The potential was trained on r²SCAN, and has no notion of charge.", "Each energy has its own size correction, for the strain between the defect and its periodic copies, which the potential finds in a cell of 320 atoms. By a sum over point charges, the charge's interaction with its copies makes the barrier too high by about 1.8 eV divided by the static permittivity, which wasn't calculated.", "The limiting hop is that of DFT's path, and needn't be the one that sets the potential's own barrier.", "The search follows a limited number of forms and hops, and can miss a lower path.", "Fixed settings of the search for hops, unless a run says otherwise: BFGS relaxes the defect's forms to 0.015 eV/Å or for 150 steps, whichever comes first. Each hop is first relaxed halfway along, in up to 5 of the roomiest ways past the atoms in between. Only hops that may bear on a barrier, and a few more, get a band, by one of those ways. Another way gets one only if its middle lies below that band's top, so a lower way can be missed. A band starts with 5 to 9 images between its ends, and has springs of 1 eV/Å² and the improved tangent. FIRE moves it to 0.3 eV/Å or for 25 steps, and then, with its top image climbing and looser limits for the others, to 0.04 eV/Å or for 80 steps. A band that passes a resting place is split there. A top image that hasn't settled is then moved on its own, by BFGS. A hop is given up if its ends relax to other places, if over 0.12 eV/Å is left on its top image, or if an atom jumps over 2.2 Å between images. In a larger cell BFGS relaxes each form and saddle to 0.01 eV/Å or for 110 steps, with a saddle kept from moving along its unstable mode, or along its band if none is found. It counts as lost there if its fastest atom's distance to one of its 4 nearest neighbours changes by over 0.3 Å. Any band still running 120 minutes into the search is stopped, and so is any relaxation at 180 minutes.", "Fixed settings of the denser bands in PET-MAD: up to 12 hops that still have no saddle, and may decide the easiest path or the barrier that was asked for, get such bands from two starts, and keep the lower. Those have 7 to 35 images between their ends, whatever number the run has set, and springs of 5 eV/Å². FIRE moves them whole for up to 250 steps, and only then do their top images climb, by BFGS. They are given up 220 minutes into the search, and in this potential the search's other two limits on time are 180 minutes longer than usual.", "Fixed settings of DFT's correction of a hop: it takes up to 10 quasi-Newton steps, which start from the potential's force constants and move no atom over 0.2 Å. They end once the next is predicted to change the energy by under 0.02 eV, or 0.06 after the last that is allowed, and that change is added. A saddle whose first forces reach 0.15 eV/Å (rms) is also tested by a step off it, if any step is left.", "The remaining notes are on the crystal's structure and ground state.", "The gap in r²SCAN is typically 20 to 30% too narrow, by our tests."], "caution": "Some of these results are doubtful; see the notes after them.", "structure": {"cell": {"a": 4.695, "b": 8.38, "c": 12.666}, "sites": [["Sr", "4a", 0.0816, 0.0668, 0.146], ["Ge", "4a", 0.2325, 0.3393, 0.5671], ["O", "4a", 0.0209, 0.82, 0.0384], ["Se", "4a", 0.0777, 0.2502, 0.7297], ["Se", "4a", 0.079, 0.4132, 0.0324]], "relaxed_in": "r²SCAN", "starting_structure": "a calculated one from the Open Quantum Materials Database"}, "values": {"barrier_in_all_three_directions_eV": 1.69, "hops_calculated_in_DFT": [{"between": "two Sr sites", "length_Å": 6.62, "saddle_above_the_lowest_form_eV": 1.69}, {"between": "two Sr sites", "length_Å": 5.35, "saddle_above_the_lowest_form_eV": 1.73}], "neighbours_of_the_moving_ion": {"at_the_limiting_saddle": "1 O at 2.55 Å and 4 Se at 2.89 to 3.19 Å", "nearest_other_atom_there": "Ge at 2.96 Å", "nearest_O_there_had_they_not_moved": "2.70 Å", "nearest_O_when_it_is_on_its_lattice_site": "1 at 2.49 Å"}, "size_correction_in_the_barrier_eV": -0.16, "by_the_learned_potential_alone": {"barrier_in_all_three_directions_eV": 1.75, "energies_along_the_limiting_hop_without_size_correction_eV": [0.01, 0.27, 0.82, 1.62, 1.9, 1.93, 1.85, 1.63, 1.02, 0.27, 0.0], "limiting_hop_bows_by_Å": 0.6}}, "ground_state": {"method": "r²SCAN", "program": "dft", "energy_above_hull_meV_per_atom": 0, "magnetic_order": "none"}, "notes_on_the_results": {"notes": ["For the vacancy, DFT's energy is that of a structure which the potential relaxed and DFT didn't, since DFT's forces on it were already small. The path also needs 1 other kind of hop, with a lower saddle, which this calculation left to the potential.", "On the potential's vacancy and saddle, r²SCAN found forces of 0.06 eV/Å (rms). Relaxing the saddle in r²SCAN moved atoms by up to 0.06 Å. That took 1 step for the saddle.", "Of 8 candidate hops, the potential has a finished band for 5. With no correction for the cell's size, it has the limiting hop's top at 1.93 eV. The lowest hops that this calculation left to the potential are one of 4.70 Å along a, with its top at 1.04 eV; one of 5.01 Å, at 1.28 eV; one of 6.32 Å, at 2.48 eV. Those with no finished band include one of 7.15 Å, whose roughly relaxed middle lies at 3.37 eV.", "The easiest path, which crosses the crystal along a, takes 0.86 eV, by a calculation that rests partly on structures which only the potential relaxed.", "In the supercell the potential has 1.04 eV for the saddle that limits its own easiest path, and on the same structures, with no atom moved, a second potential, PET-OMat, has 0.78 eV."]}, "run_times": {"this_property": ["The learned potential PET-MAD, relaxations and nudged elastic bands for a vacancy's hops, then single points of the smaller cell in PET-OMat (79 atoms, at least 5 paths, minima and saddles relaxed again with 319 atoms): 5.5 min on 16 vCPUs (AMD EPYC).", "The learned potential PET-MAD, finite-difference Hessian to precondition DFT's steps, 3 runs (79 atoms): 43 to 57 s each on 4 vCPUs (AMD EPYC), summing to 2.5 min.", "r²SCAN single point, 5 runs (79 atoms, 1 k-point, charged cell): 41 to 56 s each on 4 vCPUs (AMD EPYC), summing to 4.1 min.", "Together these used 1.9 vCPU-hours."]}}